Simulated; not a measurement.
{"formula": "Bi3In5S12", "space_group": "C2/m", "property": "Seebeck coefficient against doping and temperature", "of": {"carriers": "electrons"}, "method": {"name": "Boltzmann equation at a constant relaxation time, on r²SCAN's bands with spin–orbit coupling", "program": "The DFT code and BoltzTraP2 26.3.1", "known_error": "In our only tests with gaps over 1 eV in r²SCAN, on three oxides and TiCoSb, whose gaps reach 2.2 eV, it fell short of all 14 measured coefficients, typically by a third. Our checks add no k-points between the lines that a note describes, so a value can occasionally be off by several times what they show, above all where many bands cross near an edge, as in a supercell."}, "notes": ["Each mass is that of one parabolic band with as many electrons and the same conductivity or Seebeck coefficient.", "While one sign of carrier conducts, the coefficient depends on how the relaxation time changes with energy, and not on its length. The second set of values has scattering in proportion to the density of states, which in doped crystals missed measurements by more, nearly always falling short, and sometimes had the wrong sign.", "The highest power factor is sought among the dopings of 10¹⁷ to 10²¹ per cm³ that give the coefficient the carriers' own sign, and leave the Fermi level within 0.5 eV of the gap.", "Doping only moves the Fermi level in the static crystal's bands, which is crude at 10²¹ per cm³. Phonon drag and polarons are left out, and whether the crystal can be so doped or so heated isn't calculated.", "The remaining notes are on the crystal's structure and ground state.", "With spin–orbit coupling a gap in r²SCAN is usually too narrow, so it needn't be nearer the real one than the gap without."], "caution": "Some of these results are doubtful; see the notes after them.", "structure": {"cell": {"a": 33.423, "b": 3.892, "c": 14.464, "beta": 90.36}, "sites": [["Bi", "4i", 0.1344, 0, 0.4855], ["Bi", "4i", 0.3228, 0, 0.7699], ["Bi", "4i", 0.447, 0, 0.2902], ["In", "2a", 0, 0, 0], ["In", "2c", 0, 0, 0.5], ["In", "4i", 0.0698, 0, 0.22], ["In", "4i", 0.2179, 0, 0.9161], ["In", "4i", 0.3264, 0, 0.2799], ["In", "4i", 0.4022, 0, 0.0059], ["S", "4i", 0.0057, 0, 0.3187], ["S", "4i", 0.0621, 0, 0.9013], ["S", "4i", 0.1144, 0, 0.6816], ["S", "4i", 0.1251, 0, 0.1028], ["S", "4i", 0.193, 0, 0.3482], ["S", "4i", 0.2217, 0, 0.7372], ["S", "4i", 0.2277, 0, 0.0902], ["S", "4i", 0.3185, 0, 0.4591], ["S", "4i", 0.3376, 0, 0.1016], ["S", "4i", 0.397, 0, 0.6897], ["S", "4i", 0.4472, 0, 0.4729], ["S", "4i", 0.4661, 0, 0.8947]], "relaxed_in": "r²SCAN", "starting_structure": "a calculated one from the Materials Project"}, "values": {"net_doping_per_cm3": [1e+18, 1e+19, 1e+20, 1e+21], "seebeck_coefficient_microvolt_per_K": {"300 K": [-549, -353, -168, -41], "600 K": [-633, -435, -241, -79], "900 K": [-683, -486, -290, -112]}, "seebeck_coefficient_with_scattering_by_density_of_states_microvolt_per_K": {"300 K": [-480, -287, -130, 30], "600 K": [-577, -380, -187, -11], "900 K": [-626, -428, -232, -50]}, "seebeck_coefficient_by_axis_microvolt_per_K": {"best conducting": {"300 K": [-563, -366, -174, -37], "600 K": [-636, -438, -242, -75], "900 K": [-683, -485, -289, -108]}, "second": {"300 K": [-505, -312, -142, -40], "600 K": [-611, -413, -223, -70], "900 K": [-666, -470, -275, -104]}, "third": {"300 K": [-476, -279, -103, -123], "600 K": [-632, -436, -262, -145], "900 K": [-722, -525, -334, -159]}}, "conductivity_over_relaxation_time_1e18_per_ohm_m_s": {"300 K": [0.026, 0.26, 2.4, 15], "600 K": [0.02, 0.2, 1.9, 12], "900 K": [0.015, 0.15, 1.5, 11]}, "conductivity_over_relaxation_time_by_axis_1e18_per_ohm_m_s": {"best conducting": {"300 K": [0.061, 0.61, 6.1, 37], "600 K": [0.051, 0.5, 4.9, 32], "900 K": [0.039, 0.38, 3.7, 27]}, "second": {"300 K": [0.011, 0.11, 0.84, 4.3], "600 K": [0.0067, 0.066, 0.6, 3.5], "900 K": [0.0046, 0.046, 0.44, 2.9]}, "third": {"300 K": [0.0053, 0.05, 0.3, 2.2], "600 K": [0.0028, 0.028, 0.25, 2.3], "900 K": [0.0024, 0.024, 0.23, 2.2]}}, "undoped_seebeck_coefficient_microvolt_per_K": {"900 K": -543}, "undoped_seebeck_coefficient_with_scattering_by_density_of_states_microvolt_per_K": {"900 K": -732}, "undoped_seebeck_coefficient_by_axis_microvolt_per_K": {"best conducting": {"900 K": -653}, "second": {"900 K": -61}, "third": {"900 K": null}}, "undoped_conductivity_over_relaxation_time_1e18_per_ohm_m_s": {"900 K": 0.00058}, "undoped_conductivity_over_relaxation_time_by_axis_1e18_per_ohm_m_s": {"best conducting": {"900 K": 0.0014}, "second": {"900 K": 0.00025}, "third": {"900 K": 0.00011}}, "undoped_carriers_of_each_sign_per_cm3": {"900 K": 3e+16}, "fermi_level_above_the_conduction_band_bottom_eV": {"300 K": [-0.1, -0.04, 0.04, 0.19], "600 K": [-0.26, -0.14, -0.01, 0.17], "900 K": [-0.45, -0.27, -0.09, 0.14]}, "conductivity_mass_in_electron_masses": {"300 K": [1.1, 1.1, 1.2, 1.9], "600 K": [1.4, 1.4, 1.5, 2.3], "900 K": [1.9, 1.9, 1.9, 2.7]}, "seebeck_mass_in_electron_masses": {"300 K": [1.5, 1.5, 1.6, 1.4], "600 K": [1.5, 1.5, 1.5, 1.4], "900 K": [1.5, 1.5, 1.5, 1.4]}, "highest_power_factor_over_relaxation_time_1e10_W_per_m_K2_s": {"300 K": 6.7, "600 K": 13, "900 K": 16}, "doping_at_that_power_factor_per_cm3": {"300 K": 1e+20, "600 K": 2e+20, "900 K": 4e+20}, "seebeck_coefficient_at_that_power_factor_microvolt_per_K": {"300 K": -165, "600 K": -171, "900 K": -181}, "gap_of_these_bands_eV": 1.52}, "ground_state": {"method": "r²SCAN", "program": "dft", "energy_above_hull_meV_per_atom": 10, "magnetic_order": "none"}, "notes_on_the_results": {"notes": ["The bands have a gap of 1.52 eV, against a gap of 1.65 eV without spin–orbit coupling.", "The sums count the calculated bands' states within 1.2 eV of the band edges, with BoltzTraP2's limit on the Fermi function's argument (fd._FD_XMAX) set to 60. For the second set, our script finds the mean squared velocity at each energy in bins of 0.005 meV, on up to eight randomly shifted k-meshes.", "BoltzTraP2 interpolated the bands from 847 k-points that symmetry leaves distinct, and misses further points near the edges by about 1 meV. The crystal's lattice planes lie up to 16.7 Å apart, so each k-point near a band edge was put on a line of 16 across the zone, at right angles to those planes. As a check, the sums were repeated with lines of half as many, and with a Fourier series that is smoother from one line to the next, each time with other random shifts. That changes the given tables of Seebeck coefficients and conductivities by 4% or less, with a coefficient's size taken as at least 86 μV/K and at most 500. Any that it changes by over 5%, or doesn't give, is null, as is an axis's coefficient wherever its conductivity is. So is any mass or power factor that rests on one, or itself changes by over 10%, or whose best doping isn't settled.", "The undoped values hang on the gap, and the coefficient above all on the assumption that electrons and holes have the same relaxation time. At 900 K they hold only for a perfect crystal, since a real one's defects can outnumber so few carriers. At 300 and 600 K so few carriers cross the gap that they aren't given.", "The values without an axis are for grains of all orientations side by side. In so low a symmetry the axes are the conductivity's principal ones, which are found anew at each doping and temperature. It can conduct under 5% as well along the third as it does at best, so the coefficient there is of little use.", "The remaining notes are on the crystal's structure and ground state.", "The ground state's band edges weren't searched for again with spin–orbit coupling, so its gap with that may be too wide.", "Spin–orbit coupling narrows the gap in r²SCAN little, if at all. In our tests on such compounds of Pb, Bi or Po, that gap was typically 20 to 30% narrower than HSE06's, which may itself be too wide."]}, "run_times": {"this_property": ["r²SCAN+SOC single point with band energies, 3 runs (40 atoms, 20 k-points): from 67 s (bands at 16 k-points) to 3.3 min (bands at 81 k-points) on 16 vCPUs (AMD EPYC), summing to 7.5 min.", "r²SCAN+SOC single point with band energies, 7 runs (40 atoms, 20 k-points): from 5.2 min to 12 min (both of those: bands at 101 k-points) on 16 vCPUs (Intel Xeon), summing to 67 min.", "BoltzTraP2, band interpolation and Boltzmann transport, 3 runs (40 atoms, 36 bands): from 37 s (435 irreducible k-points) to 69 s (847 irreducible k-points) on 4 vCPUs (AMD EPYC), summing to 2.9 min.", "Together these used 20 vCPU-hours."]}}